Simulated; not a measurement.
{"formula": "Ba3Fe2PdO9", "space_group": "P-3m1", "property": "band gap", "method": {"name": "HSE06, without phonons or spin–orbit coupling", "program": "dft", "known_error": "In our tests HSE06 left no gap in two magnets that are measured to have one of about 1 eV or more."}, "notes": ["Those differ slightly, which adds to the error of any difference between the runs, and can by itself fail a check.", "The calculation keeps the crystal's symmetry, so it could miss a gap that needs orbitals or charges to order, or atoms to pair.", "Spin–orbit coupling, which is left out, can open a gap in a partly filled 4d or 5d shell.", "The remaining notes are on the crystal's structure and ground state.", "r²SCAN+U can choose the wrong magnetic order, or give one to a crystal that really has none."], "caution": "The crystal's structure or ground state is in some doubt; see the notes after the results.", "structure": {"cell": {"a": 5.641, "c": 6.934}, "sites": [["Ba", "1a", 0, 0, 0], ["Ba", "2d", "1/3", "2/3", 0.3359], ["Fe", "2d", "1/3", "2/3", 0.8381], ["Pd", "1b", 0, 0, 0.5], ["O", "3e", 0.5, 0, 0], ["O", "6i", 0.1686, 0.8314, 0.6693]], "relaxed_in": "r²SCAN+U (U = 2.5 eV on Fe)", "starting_structure": "a calculated one from the Alexandria database"}, "values": {"band_gap_eV": 0.0, "sizes_of_the_largest_moments_within_atomic_spheres_μB": {"Fe": 3.61}}, "ground_state": {"method": "r²SCAN+U", "program": "dft", "energy_above_hull_meV_per_atom": 74, "band_gap_eV": 0.0, "magnetic_order": "antiferromagnetic", "kind_of_order_is_decided_in_this_method": false}, "notes_on_the_results": {"notes": ["The remaining notes are on the crystal's structure and ground state.", "The magnetic order is undecided, since the lowest states are too close to rank with confidence.", "The ground state's Fermi level lies about 0.8 eV below a gap of about 0.6 eV, with 4 holes between them for every 30 atoms.", "The crystal comes out as a metal with its U, which suits insulators: a U favours moments, and an order of charges or orbitals that would open a gap can be missed."]}, "run_times": {"this_property": ["HSE06 single point with band energies (30 atoms, 50 k-points, bands at 8 k-points, spin-polarised): 5.5 min on 32 vCPUs (Intel Xeon).", "PBEsol+U single point, 2 runs (30 atoms, 9 k-points, spin-polarised): 38 s to 2.1 min each on 4 vCPUs (AMD EPYC).", "PBEsol+U search for the lowest filling of the orbitals (30 atoms, 9 k-points, spin-polarised, light settings): 22 s on 4 vCPUs (AMD EPYC).", "PBEsol+U single point (30 atoms, 9 k-points, spin-polarised): 20 s on 4 vCPUs (AMD EPYC).", "HSE06 single point with band energies (30 atoms, 50 k-points, bands at 8 k-points, spin-polarised): 12 min on 32 vCPUs (AMD EPYC).", "Together these used 9.7 vCPU-hours."]}}